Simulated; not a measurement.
{"formula": "GaAl3N4", "space_group": "Cm", "property": "point defect", "of": {"defect": "N vacancy", "site": ["N", "2a", 0.4357, 0, 0.7633]}, "method": {"name": "DD-RSH-CAM supercell at one k-point, with the atoms held where r²SCAN left them after a search in PBEsol, and corrected for its size", "program": "VASP 6.6.1, with our DFT code for the band gap and the permittivities, and pydefect 0.10.1 for the correction", "known_error": "Seven anion vacancies' levels were 0.2 eV from measured ones on average."}, "notes": ["The remaining notes are on the crystal's structure and ground state.", "The gap in r²SCAN is typically 20 to 30% too narrow, by our tests."], "caution": "Some of these results are doubtful; see the notes after them.", "values": {"host_band_gap_eV": 5.65, "stable_charges": [3, 2, 1, 0, -1, -2], "transition_levels": [{"charges": "+3/+2", "above_valence_band_eV": 1.16, "below_conduction_band_eV": 4.49}, {"charges": "+2/+1", "above_valence_band_eV": 1.23, "below_conduction_band_eV": 4.42}, {"charges": "+1/0", "above_valence_band_eV": 4.53, "below_conduction_band_eV": 1.12}, {"charges": "0/-1", "above_valence_band_eV": 4.86, "below_conduction_band_eV": 0.79}, {"charges": "-1/-2", "above_valence_band_eV": 5.65, "below_conduction_band_eV": 0.0}]}, "structure": {"cell": {"a": 11.437, "b": 3.125, "c": 5.41, "beta": 118.23}, "sites": [["Ga", "2a", 0, 0, 0], ["Al", "2a", 0.2479, 0, 0.5825], ["Al", "2a", 0.4992, 0, 0.4999], ["Al", "2a", 0.7503, 0, 0.0836], ["N", "2a", 0.1937, 0, 0.1936], ["N", "2a", 0.4357, 0, 0.7633], ["N", "2a", 0.6886, 0, 0.6899], ["N", "2a", 0.9389, 0, 0.2791]], "relaxed_in": "r²SCAN", "starting_structure": "an ordered model of a disordered alloy, made by putting other elements into a structure from the Materials Project or the Crystallography Open Database and relaxing it with the learned potential PET-OMat"}, "ground_state": {"method": "r²SCAN", "program": "our DFT code", "energy_above_hull_meV_per_atom": 5, "magnetic_order": "none"}, "notes_on_the_results": {"notes": ["Charges from +3 to −3 were calculated, in a supercell of 64 atoms whose images lie 9.7 Å apart. There, at one mean-value k-point, away from Γ, VASP relaxed 21 defect structures with PBEsol, and then, with r²SCAN, the best at each charge that the defect held. A relaxation stops, often at its first step in the second functional, once it is predicted to gain under 4 meV more in the first or 8 meV in the second, and that gain is counted. One that runs out of steps may have up to 50 meV left. The size correction (after Kumagai and Oba) uses a static permittivity of 8.1 to 9.4 by axis. Of three sites it is on the one that is lowest at a charge of +3, by 0.50 and 0.76 eV in PBEsol. Its other charges were started only there, and on another site its levels may differ. Of the four sites that N has, only three were calculated.", "VASP then ran DD-RSH-CAM on seven of the defect's structures and on the perfect cell, with the atoms held. Those are the states that were stable in r²SCAN or might become so, and the hybrid hasn't tested any other charge. The valence-band top is the perfect cell's highest level, moved by r²SCAN's step from its k-point to the true top, and the gap of 5.7 eV is DD-RSH-CAM's by our DFT code. DD-RSH-CAM's share of exact exchange falls from 100% at short range to 22% at long range, which is the inverse of the crystal's electronic permittivity, and is half way between at 0.3 Å.", "As the Fermi level rises through the gap, the defect's charge goes from +3 to +2, then +1, then 0, then −1, then −2. (+3/+2) lies 1.16 eV above the valence-band top and 4.49 eV below the conduction-band bottom. (+2/+1) lies 1.23 eV above the valence-band top and 4.42 eV below the conduction-band bottom. (+1/0) lies 4.53 eV above the valence-band top and 1.12 eV below the conduction-band bottom. (0/−1) lies 4.86 eV above the valence-band top and 0.79 eV below the conduction-band bottom. (−1/−2) lies 5.65 eV above the valence-band top and 0.00 eV below the conduction-band bottom.", "Counting from the valence-band top, the study from r²SCAN's energies, in HSE06's gap of 4.9 eV, has (+3/+2) at 0.64 eV; (+2/+1) at 0.72 eV; (+1/0) at 3.86 eV; (0/−1) at 4.29 eV. That puts (+3/+2) 4.25 eV, (+2/+1) 4.17 eV, (+1/0) 1.03 eV and (0/−1) 0.60 eV below HSE06's conduction-band bottom.", "At a charge of +3, its 2 nearest Al (at first 1.89 Å away) move by 0.4 to 0.6 Å outwards, and its 2 nearest Ga (at first 1.93 Å away) move about 0.35 Å outwards. At a charge of +2, with one unpaired electron and 49% of the atoms' spin on two Ga and two N, its 2 nearest Al (at first 1.89 Å away) move by 0.2 to 0.5 Å outwards, and its 2 nearest Ga (at first 1.93 Å away) move about 0.1 Å outwards. At a charge of +1, its 2 nearest Al (at first 1.89 Å away) move about 0.15 Å outwards, and its 2 nearest Ga (at first 1.93 Å away) move about 0.05 Å inwards. At a charge of 0, with one unpaired electron and 42% of the atoms' spin on two Ga, its 2 nearest Al (at first 1.89 Å away) move about 0.05 Å outwards, and its 2 nearest Ga (at first 1.93 Å away) move about 0.1 Å inwards. At a charge of −1, its 2 nearest Al (at first 1.89 Å away) move about 0.05 Å inwards, and its 2 nearest Ga (at first 1.93 Å away) move about 0.15 Å inwards.", "That near the conduction-band bottom, and at so high a charge, (−1/−2) may not lie in the gap at all, given the error of the correction for the cell's size.", "The charge +2 is stable by only 0.04 eV, which is within this method's error, so it may not be stable at all.", "Another form of this crystal is 3 meV per atom lower, so this one may be unstable to a distortion that this supercell can't hold."]}, "run_times": {"this_property": ["Our DFT code, r²SCAN DFPT permittivity and Born charges with their ground state (8 atoms, 120 k-points, further k-points of its own for the field's response): 10 s on 4 vCPUs (AMD EPYC 9R45).", "Our DFT code, RPA@r²SCAN dielectric matrix at one q-point with its ground state (8 atoms, 9 k-points, 765 empty bands, 150 eV screening cutoff): 15 s on 4 vCPUs (Intel Xeon).", "Our DFT code, DD-RSH-CAM single point (8 atoms, 72 k-points): 17 s on 16 vCPUs (AMD EPYC).", "Our DFT code, r²SCAN single point (8 atoms, 120 k-points): 4 s on 4 vCPUs (Intel Xeon 6975P-C).", "Our DFT code, HSE06 single point (8 atoms, 72 k-points): 10 s on 16 vCPUs (AMD EPYC).", "Our DFT code, r²SCAN single point with band energies (8 atoms, 243 k-points, bands at 4 k-points): 7 s on 4 vCPUs (AMD EPYC 9R45).", "Our DFT code, r²SCAN DFPT Γ-point phonons, permittivity and Born charges with their ground state (8 atoms, 120 k-points, further k-points of its own for the field's response): 43 s on 4 vCPUs (Intel Xeon Platinum 8488C).", "pydefect, finite-size charge corrections, 30 runs: 2 to 3 s each on 4 vCPUs, summing to 71 s.", "Its runs, timed or not, include those on the perfect crystal, and the semilocal search for the defect's structures."]}}